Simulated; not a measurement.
{"material": "amorphous Ta₉₅Al₅ oxide", "nominal_atomic_percent": {"Al": 1.45, "O": 71.01, "Ta": 27.54}, "how_its_cells_were_made": "The learned potential PET-MAD-S 1.6 cooled 6 melts of about 100 atoms (starting temperature 4200 to 4500 K) at 92 to 98 K/ps, with its pressure corrected to DFT's, to 45% of their starting temperature, and then to 300 K in a few ps. VASP, in r²SCAN+rVV10 without spin, then relaxed each glass's atoms and volume at 0 K. Springs kept the hot anions from pairing. So fast a quench leaves more disorder than a real glass has, and the composition may really crystallise or unmix.", "cell": "Number 2 of 6. One cell's values scatter about the glass's.", "atoms_in_the_cell": {"Al": 2, "O": 73, "Ta": 28}, "structure": {"method": "A learned potential's quench, last relaxed in r²SCAN+rVV10 by our DFT code.", "cubic_cell_side_angstrom": 11.227, "positions_angstrom": {"Al": [[10.74, 6.42, 11.05], [8.65, 2.5, 0.34]], "O": [[6.58, 2.94, 2.64], [10.96, 4.05, 8.43], [9.24, 6.1, 10.24], [9.82, 4.16, 5.78], [6.5, 0.37, 7.64], [9.79, 6.33, 7.56], [2.76, 2.88, 7.48], [7.05, 7.32, 8.29], [2.61, 8.9, 8.29], [4.54, 2.06, 0.09], [5.51, 5.43, 3.41], [0.91, 1.62, 9.18], [8.51, 4.04, 1.15], [1.68, 2.14, 4.45], [2.53, 5.75, 0.53], [3.83, 7.4, 9.83], [3.13, 6.05, 5.4], [5.08, 4.63, 7.17], [2.71, 6.24, 3.07], [0.75, 6.28, 9.67], [3.32, 11.2, 9.04], [1.23, 3.22, 0.47], [1.26, 11.03, 7.12], [5.39, 10.96, 10.25], [9.97, 2.29, 10.4], [1.11, 4.66, 6.09], [0.84, 7.85, 3.52], [10.02, 0.36, 8.06], [7.75, 5.02, 6.94], [2.41, 5.51, 8.04], [5.61, 2.48, 8.75], [8.04, 9.36, 1.43], [3.33, 0.62, 2.46], [11.13, 0.26, 4.41], [6.15, 10.03, 5.54], [5.8, 8.51, 10.86], [3.55, 9.75, 0.15], [10.9, 7.98, 0.6], [1.97, 9.49, 5.24], [10.51, 6.42, 4.75], [1.05, 7.15, 6.48], [10.37, 10.06, 2.51], [5.78, 11.14, 1.65], [3.95, 4.46, 9.85], [7.11, 2.28, 10.74], [3.08, 3.43, 2.41], [3.85, 0.66, 6.47], [8.07, 0.42, 3.92], [2.19, 0.7, 0.15], [6.89, 4.62, 9.34], [8.37, 2.6, 8.11], [5.33, 9.14, 8.05], [10.67, 9.14, 5.69], [5.23, 7.52, 5.51], [10.0, 2.53, 3.81], [9.03, 8.86, 10.19], [8.12, 5.21, 3.8], [7.86, 7.42, 5.67], [6.47, 2.37, 6.02], [0.82, 4.6, 3.61], [11.22, 2.15, 6.67], [8.22, 11.17, 9.78], [5.25, 1.13, 4.08], [8.14, 9.46, 7.33], [8.45, 1.23, 1.58], [7.22, 6.65, 1.47], [3.94, 3.38, 5.06], [10.78, 10.87, 11.01], [11.04, 1.39, 1.71], [11.18, 5.4, 1.17], [5.76, 4.6, 0.77], [11.01, 9.01, 8.31], [5.11, 8.12, 2.67]], "Ta": [[6.67, 3.51, 7.45], [3.98, 0.26, 0.7], [8.91, 5.84, 5.37], [3.34, 2.15, 3.67], [2.79, 5.94, 9.9], [0.54, 1.46, 11.19], [5.59, 0.56, 5.95], [9.33, 9.9, 8.63], [4.18, 9.33, 9.51], [4.44, 6.77, 3.88], [0.36, 9.59, 4.25], [8.15, 5.96, 8.73], [9.85, 9.47, 0.62], [1.27, 6.31, 4.53], [3.36, 4.4, 6.53], [0.03, 3.15, 5.08], [6.78, 1.09, 2.73], [1.55, 4.63, 1.69], [7.16, 4.8, 2.17], [6.52, 8.45, 6.6], [1.22, 9.06, 7.07], [6.46, 8.35, 1.29], [2.35, 1.02, 7.91], [5.44, 3.54, 10.55], [0.37, 5.64, 7.76], [6.65, 0.81, 9.44], [9.88, 0.77, 3.1], [10.21, 2.19, 8.36]]}}, "density": {"method": "The volume that VASP's r²SCAN+rVV10 gave after the learned potential's quench.", "known_error": "It was 4% from the measured density (root mean square) in 45 oxide glasses and dense films.", "g_per_cm3": 7.38}, "thermal_conductivity": {"method": "Calculated by the harmonic theory of Allen and Feldman, in r²SCAN+rVV10 without spin, by our plane-wave PAW DFT code. That relaxed the cell's atoms again at its volume, to 0.003 eV/Å, and found its force constants by perturbation theory, at 500 eV and Γ. They were interpolated to 4×4×4 wavevectors, with the long-ranged forces of the Born charges. A mode's diffusivity sums its couplings to the others by the heat flux, and we gave that sum's delta function a Gaussian's standard deviation of 1.1 meV, which is four spacings of the lower half of the modes. The modes have Bose–Einstein statistics, and the structure is frozen at every temperature. Anharmonicity, the long free paths of sound waves, any electrons' heat and a film's interfaces are left out.", "known_error": "It usually reads low, and it failed its check on films. For about 55 bulk oxide glasses at room temperature, it gave a median 0.8 of the measured value, and 0.65 to 1.1 for eight in ten. About a quarter of those were measured as diffusivities, which we multiplied by our own heat capacities. For 19 oxide and nitride films the median was 0.8 too, but that range was 0.5 to 1.6, and it predicted the changes between one laboratory's films no better than assuming none. In–Zn and In–Ga–Zn oxides read 0.45 to 0.75, and no oxide of Hf or Zr could be checked. Other temperatures are nearly unchecked, and the cold values can be much lower still, as Si₃N₄'s was at 100 K.", "at_300_k_w_per_m_k": 0.707, "along_x_y_and_z_at_300_k_w_per_m_k": [0.731, 0.726, 0.663], "by_temperature_w_per_m_k": {"100 K": 0.365, "150 K": 0.495, "200 K": 0.588, "250 K": 0.656, "300 K": 0.707, "400 K": 0.775, "500 K": 0.815, "600 K": 0.84}}, "dielectric_response": {"method": "Perturbation theory in r²SCAN+rVV10 by our DFT code, on a shifted 2×2×2 mesh, with the ions' part from the harmonic modes at Γ. One soft mode can dominate that part in a cell.", "known_error": "These weren't themselves checked against measurements. In 356 oxide cells both constants were a median 2% above those of a method in VASP, whose static constant erred by about 25% against measured oxides. That one was 1.6 to 1.8 times too high for five of nine films with much La or Zr, and only 0.4 to 0.6 of the four highest measured constants, those of Nb₂O₅, SrTa₂O₆, LaLuO₃ and a bismuth borate.", "electronic_dielectric_constant": 4.25, "static_dielectric_constant": 19.3, "mean_born_charges_e": {"Al": 3.33, "O": -2.49, "Ta": 6.25}}, "run_times": ["r²SCAN+rVV10 relaxation, perturbation theory with a field and Allen–Feldman sums in our DFT code (103 atoms): 608 s on 16 vCPUs (AMD EPYC)."]}